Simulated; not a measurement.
{"formula": "Li2PmNpO6", "space_group": "R-3", "property": "band gap", "method": {"name": "HSE06, without phonons or spin–orbit coupling, but for the values that name the coupling", "program": "our DFT code", "known_error": "In our three tests on gaps that end in an empty f level, HSE06 without spin–orbit coupling lay 0 to 1.1 eV above the measured optical gap."}, "notes": ["Real 4f levels can lie within the gap, and absorb light below it.", "Coordinates of k are in the reciprocal axes of the conventional cell.", "The remaining notes are on the crystal's structure and ground state.", "Pm is calculated as trivalent, with its 4f electrons held in the core, so their moment and levels are left out. Its PAW file is pslibrary's, regenerated with an added f projector that was set by agreement with VASP.", "The ground state's values with spin–orbit coupling are our DFT code's without it, plus the changes that VASP finds in r²SCAN, since our DFT code can't add it with our PAW files that hold 4f electrons in the core."], "caution": "The crystal's structure or ground state is in some doubt; see the notes after the results.", "structure": {"cell": {"a": 5.326, "c": 15.973}, "sites": [["Li", "6c", 0, 0, 0.2], ["Pm", "3a", 0, 0, 0], ["Np", "3b", 0, 0, 0.5], ["O", "18f", 0.0133, 0.3591, 0.2366]], "relaxed_in": "r²SCAN", "starting_structure": "a calculated one from the Alexandria database"}, "values": {"band_gap_eV": 3.18, "gap_type": "direct", "valence_top_at": "zone-boundary point k = (0, 0.5, 1)", "conduction_bottom_at": "zone-boundary point k = (0, 0.5, 1)", "least_direct_gap_eV": 3.18, "band_gap_with_spin_orbit_eV": 2.83, "least_direct_gap_with_spin_orbit_eV": 2.85}, "ground_state": {"method": "r²SCAN", "program": "our DFT code", "energy_above_hull_meV_per_atom": 60, "band_gap_eV": 1.42, "band_gap_with_spin_orbit_eV": 1.07, "magnetic_order_without_4f_moments": "none"}, "notes_on_the_results": {"notes": ["The conduction bands are as low at the zone-boundary point k = (0.5, 0, 0.5), to within 0.01 eV.", "The gap with spin–orbit coupling is HSE06's, less the 0.35 eV that the coupling takes from the gap in VASP's r²SCAN on this structure. That is only an estimate, and may be too wide, since VASP's band edges weren't searched for. The least direct gap with it is estimated in the same way. The coupling can't be added in our DFT code, since our PAW files with 4f electrons in the core are only scalar-relativistic.", "The remaining notes are on the crystal's structure and ground state.", "The ground state's band edges weren't searched for again with spin–orbit coupling, so its gap with that may be too wide."]}, "run_times": {"this_property": ["Our DFT code, HSE06 single point with band energies (10 atoms, 100 k-points, bands at 5 k-points): 59 s on 16 vCPUs (Intel Xeon)."]}}